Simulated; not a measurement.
{"what": "The least recoil energy that knocks NH off a surface, as in sputtering and in the ion step of plasma atomic layer etching", "surface": "AlN(10-10), with one OH on each top Al and one H on each top N", "kick": "It's given to the group NH, led by its N, along the outward normal. All its atoms get the same velocity, whereas a real collision usually hits one. Of a recoil of the N alone, only 93% would be the motion of the group as a whole, so its threshold could be quite different.", "series": "Other records change the material, its ending, the modifier, its coverage, the kicked atoms or the angle.", "method": "Born–Oppenheimer molecular dynamics in plane-wave PAW DFT, with r²SCAN in VASP, a cutoff of 400 eV and no dipole correction. It has Γ alone, Gaussian smearing of 0.08 eV, whose free energy it follows, and the PAW files Al, H, N and O.", "search": "The kicked atoms are given one common velocity, and the rest start still, at 0 K. Velocity Verlet moves them on VASP's forces, with no thermostat and a time step that keeps each move under about 0.1 Å. As bonds stretch, the electrons are solved again from spin-polarised starts, and a lower state is taken. A trial near the threshold then goes back to about where that state became the lower. The energy that it still gains is added to the outward motion of the kicked atoms and their ligands. A trial ends once the leading atom has turned back, or has come clear, with whatever it carries, by 2.5 Å more than the covalent radii's sum and at least 4 Å, or by 0.8 Å less once it's over the whole slab and pulled by under 0.2 eV/Å. One that does neither in 1.6 ps or 700 steps, or that nears the slab's next image, counts as not leaving. One that is clear counts as leaving if it has energy to spare. That is its kinetic energy along the normal, less the binding that remains and the numerical drift of the total energy, of which a hot molecule, or one with atoms that weren't kicked, is charged only its rise's share. The binding comes from the slab and the fragment calculated apart, each neutral and as it stands. Kicks are tried until one that takes it off and one that doesn't lie within 6%. That assumes that a stronger kick never does less, which can fail where the atom runs into others or can take them with it. Where that seemed likely, a weaker kick was tried too.", "limits": "This is one site and one direction, and counts only the first flight. What leaves is taken to be neutral, and the electrons stay in their lowest state that was found. Their total spin is free to change, which a real flight may be too quick for, and would then cost more. There are no vibrations, which would spread the threshold, and no spin–orbit coupling, which would lower it for a heavy open-shell atom. It isn't the ion energy at which sputtering begins, since an ion passes on only part of its energy, and that has to be turned outwards.", "check_against_measurements": "Three thresholds in r²SCAN were checked against electron-beam damage. A threshold's largest part is the energy to free an atom, which was checked by 24 elements' cohesive energies, without zero-point or spin–orbit terms. In r²SCAN those are a mean of 0.36 eV (6%) off, and the differences between elements 0.51 eV (25%), of which 94% have the right sign. The three thresholds meet the marks that were set beforehand, and those differences miss theirs, of 20%. Neither check has a surface of this sort, so it's unchecked.", "slab": "Al₄₈H₂₄N₄₈O₁₂, over 93 Å². The slab was cut from the bulk crystal, with 4 bilayers and the same ending on its back. That and the lowest 2 bilayers are held. The best arrangements from annealing with the learned potential PET-MAD-S were at most 0.01 eV lower in DFT. A search found a rearranged form of the unmodified surface that r²SCAN+rVV10 puts 1.34 eV a cell lower, which wasn't used. Its lattice is r²SCAN+rVV10's, from our DFT code. Its free atoms were relaxed in r²SCAN in VASP, to a largest force of 0.03 eV/Å.", "threshold_in_r²SCAN": {"eV": 10.6, "between_eV": [10.27, 10.84], "found": "as the middle of those two kicks, to within 2.7%", "the_N_leaves_just_above_it_as": "NH", "ratio_to_the_frozen_removal_energy": 1.32}, "the_kicked_atoms": {"about": "In r²SCAN, before the kick. Bonds are judged by distance, up to 1.25 times the covalent radii's sum, but none is counted between a compound's cations, and only one for an H on a non-metal. Bader's charges scatter by about 0.1 e between like atoms.", "kicked_mass_Da": 15.0, "depth_of_the_N_under_the_highest_atom_Å": 2.25, "bonds_to_the_rest_Å": {"N–Al": [1.88, 1.88, 1.9]}, "bonds_within_the_group_Å": {"N–H": [1.03]}, "Bader_charges_e": {"the_kicked_N": -2.07, "the_whole_group": -1.6, "mean_of_the_atoms_that_hold_it": {"Al": 2.41}}, "the_slab's_gap_on_these_k_points_eV": 5.14}, "frozen_removal_energy": {"about": "The energy to take the kicked atoms far away with every atom frozen, theirs and the slab's, as single points on the r²SCAN structure. The slab and the free atoms are each neutral, and each the lowest that a few starting spins led to. The other methods start from r²SCAN's electronic states, and only rVV10 has long-range dispersion. Nothing relaxes, so it's more than a desorption energy.", "eV": {"r²SCAN": 7.98, "r²SCAN+rVV10": 8.1, "PBEsol": 8.11, "RPBE": 7.12, "HSE06": 7.78}, "the_methods": "agree that it costs energy", "spread_eV": 1.0, "spread_%_of_r²SCAN's": 12.5, "moments_in_r²SCAN_μB": {"free NH": 2, "the slab that is left": 0.0}}, "trials_in_r²SCAN": [{"kick_eV": 10.27, "outcome": "the N turned back", "after_fs": 76, "steps_calculated": 83, "highest_rise_of_the_group's_centre_Å": 2.42, "gained_by_changes_of_spin_state_eV": 0.1, "drift_of_the_total_energy_%_of_the_kick": 1.2}, {"kick_eV": 10.84, "outcome": "NH leaves", "after_fs": 166, "steps_calculated": 137, "highest_rise_of_the_group's_centre_Å": 4.99, "kinetic_energy_along_the_normal_eV": 0.41, "binding_that_remains_eV": 0.04, "spare_eV": 0.26, "gained_by_changes_of_spin_state_eV": 0.05, "drift_of_the_total_energy_%_of_the_kick": 2.2}, {"kick_eV": 11.47, "outcome": "NH leaves", "after_fs": 102, "steps_calculated": 98, "highest_rise_of_the_group's_centre_Å": 5.39, "kinetic_energy_along_the_normal_eV": 1.4, "binding_that_remains_eV": 0.04, "spare_eV": 1.28, "gained_by_changes_of_spin_state_eV": 0.08, "drift_of_the_total_energy_%_of_the_kick": 1.2}], "the_slowest_flight_that_left": {"about": "In r²SCAN, after the kick of 10.84 eV. The rise, the kinetic energy and the pull are along the normal, for the centre of mass of the kicked atoms with any ligands that hung on them, less any that have broken away. Their moment is that within the PAW spheres, which hold only part of it.", "columns": ["fs", "rise_Å", "kinetic_energy_eV", "the_cell's_potential_energy_eV", "pull_back_eV_per_Å", "moment_μB"], "rows": [[4.67, 0.54, 9.09, 1.75, 6.12, 0.0], [10.19, 1.06, 5.16, 5.4, 7.85, 0.0], [17.66, 1.56, 2.37, 7.39, 4.26, 0.38], [28.11, 2.03, 1.18, 8.01, 1.09, 0.99], [42.34, 2.53, 0.78, 8.92, 0.92, 1.07], [61.73, 3.01, 0.26, 9.79, 0.76, 1.16], [95.75, 3.51, 0.15, 9.25, -0.14, 1.24], [124.25, 4.02, 0.38, 9.0, -0.28, 1.26], [145.25, 4.5, 0.43, 9.04, 0.02, 1.26]], "hardest_pull_eV_per_Å": 8.0, "at_a_rise_of_Å": 0.98, "as_NH_comes_clear": {"angle_from_the_normal_deg": 13, "kinetic_energy_of_its_sideways_motion_eV": 0.02, "kinetic_energy_of_its_rotation_and_vibration_eV": 0.01, "kinetic_energy_of_the_slab_eV": 1.53, "largest_move_of_an_atom_of_the_slab_Å": 1.47}}, "tests_of_the_method": {"The frozen removal energy in r²SCAN on a shifted 2×2 mesh": {"eV": 8.05, "difference_eV": 0.07, "difference_%": 0.9}}, "structure": {"about": "In Å, with atoms counted from 0.", "cell": [[10.556, 0.0, 0.0], [-4.685, 8.773, 0.0], [0.0, 0.0, 27.3]], "symbols": ["Al", "Al", "Al", "Al", "Al", "Al", "N", "N", "N", "N", "N", "N", "Al", "Al", "Al", "Al", "Al", "Al", "N", "N", "N", "N", "N", "N", "Al", "Al", "Al", "Al", "Al", "Al", "N", "N", "N", "N", "N", "N", "Al", "Al", "Al", "Al", "Al", "Al", "N", "N", "N", "N", "N", "N", "Al", "Al", "Al", "Al", "Al", "Al", "N", "N", "N", "N", "N", "N", "Al", "Al", "Al", "Al", "Al", "Al", "N", "N", "N", "N", "N", "N", "Al", "Al", "Al", "Al", "Al", "Al", "N", "N", "N", "N", "N", "N", "Al", "Al", "Al", "Al", "Al", "Al", "N", "N", "N", "N", "N", "N", "O", "H", "O", "H", "O", "H", "O", "H", "O", "H", "O", "H", "H", "H", "H", "H", "H", "H", "O", "H", "O", "H", "O", "H", "O", "H", "O", "H", "O", "H", "H", "H", "H", "H", "H", "H"], "positions": [[4.12, 2.172, 4.15], [1.777, 6.558, 4.15], [6.857, 3.634, 4.15], [4.515, 8.02, 4.15], [-0.961, 5.096, 4.15], [1.382, 0.71, 4.15], [3.225, 3.842, 4.241], [0.882, 8.228, 4.241], [5.963, 5.304, 4.241], [8.305, 0.917, 4.241], [-1.856, 6.766, 4.241], [0.487, 2.38, 4.241], [4.293, 5.137, 5.088], [6.636, 0.75, 5.088], [-3.525, 6.599, 5.088], [-1.182, 2.212, 5.088], [-0.787, 8.061, 5.088], [1.556, 3.675, 5.088], [3.409, 6.792, 5.072], [5.751, 2.406, 5.072], [6.147, 8.254, 5.072], [8.489, 3.868, 5.072], [3.014, 0.944, 5.072], [0.671, 5.33, 5.072], [5.475, 2.924, 6.861], [3.133, 7.31, 6.861], [-2.343, 4.386, 6.861], [0.0, -0.001, 6.861], [0.395, 5.848, 6.861], [2.738, 1.462, 6.861], [4.582, 4.599, 6.868], [6.924, 0.212, 6.868], [-3.237, 6.061, 6.868], [-0.894, 1.675, 6.868], [-0.499, 7.523, 6.868], [1.844, 3.137, 6.868], [5.673, 5.849, 7.768], [8.015, 1.463, 7.768], [-2.145, 7.311, 7.768], [0.197, 2.925, 7.768], [5.278, 0.0, 7.768], [2.935, 4.387, 7.768], [4.778, 7.523, 7.762], [7.121, 3.137, 7.762], [1.645, 0.212, 7.762], [-0.697, 4.599, 7.762], [4.383, 1.674, 7.762], [2.041, 6.061, 7.762], [6.843, 3.656, 9.552], [4.501, 8.042, 9.552], [-0.974, 5.118, 9.552], [1.368, 0.731, 9.552], [1.763, 6.58, 9.552], [4.106, 2.194, 9.552], [5.95, 5.33, 9.558], [8.292, 0.943, 9.558], [-1.868, 6.792, 9.558], [0.475, 2.406, 9.558], [0.87, 8.254, 9.558], [3.212, 3.868, 9.558], [-3.514, 6.579, 10.459], [-1.171, 2.193, 10.459], [-0.776, 8.042, 10.459], [1.567, 3.655, 10.459], [6.646, 0.731, 10.459], [4.304, 5.118, 10.459], [6.147, 8.254, 10.452], [-2.066, 3.867, 10.452], [3.014, 0.943, 10.452], [0.672, 5.329, 10.452], [5.752, 2.405, 10.452], [3.409, 6.792, 10.452], [-2.354, 4.406, 12.232], [-0.011, 0.02, 12.232], [0.384, 5.869, 12.231], [2.727, 1.482, 12.232], [3.122, 7.331, 12.231], [5.465, 2.944, 12.232], [-3.238, 6.062, 12.247], [-0.895, 1.675, 12.247], [-0.5, 7.524, 12.247], [1.843, 3.137, 12.247], [6.923, 0.213, 12.247], [4.58, 4.599, 12.247], [-2.137, 7.288, 13.168], [0.206, 2.902, 13.168], [0.601, 8.75, 13.168], [2.944, 4.364, 13.168], [8.024, 1.439, 13.168], [5.681, 5.826, 13.168], [1.66, 0.187, 13.078], [-0.683, 4.573, 13.078], [4.397, 1.649, 13.079], [2.055, 6.036, 13.077], [7.135, 3.111, 13.078], [4.792, 7.498, 13.077], [-1.941, 6.727, 14.798], [-1.23, 7.125, 15.319], [0.4, 2.341, 14.798], [1.109, 2.739, 15.321], [0.794, 8.186, 14.797], [1.501, 8.582, 15.324], [3.135, 3.802, 14.797], [3.84, 4.203, 15.324], [8.219, 0.877, 14.797], [8.927, 1.275, 15.321], [5.873, 5.266, 14.798], [6.58, 5.664, 15.322], [1.459, 0.533, 14.027], [-0.882, 4.92, 14.027], [4.197, 1.997, 14.027], [1.854, 6.383, 14.026], [6.935, 3.459, 14.027], [4.592, 7.845, 14.026], [4.482, 1.697, 2.521], [3.759, 1.331, 2.0], [2.139, 6.083, 2.521], [1.415, 5.717, 2.001], [7.219, 3.159, 2.521], [6.495, 2.793, 2.001], [4.877, 7.546, 2.521], [4.154, 7.18, 2.0], [-0.599, 4.622, 2.521], [-1.322, 4.256, 2.0], [1.744, 0.235, 2.521], [-3.665, 8.642, 2.001], [3.048, 4.2, 3.295], [0.706, 8.587, 3.295], [5.787, 5.662, 3.295], [8.129, 1.276, 3.295], [-2.032, 7.125, 3.295], [0.311, 2.738, 3.295]], "held_atoms": [0, 1, 2, 3, 4, 5, 6, 7, 8, 9, 10, 11, 12, 13, 14, 15, 16, 17, 18, 19, 20, 21, 22, 23, 24, 25, 26, 27, 28, 29, 30, 31, 32, 33, 34, 35, 36, 37, 38, 39, 40, 41, 42, 43, 44, 45, 46, 47, 114, 115, 116, 117, 118, 119, 120, 121, 122, 123, 124, 125, 126, 127, 128, 129, 130, 131], "kicked_atoms": [90, 108], "direction_of_the_kick": [0, 0, 1], "moves_of_over_0.2_Å_by_the_end_of_the_trial_at_10.84_eV": {"Al 84": [0.0, 0.09, -0.38], "N 90": [0.82, -1.21, 5.06], "O 96": [-0.33, 0.86, -0.35], "H 97": [-0.78, 1.21, -0.33], "H 107": [-0.37, 0.28, 0.06], "H 108": [1.89, -2.11, 3.96], "H 113": [0.18, -0.08, 0.04]}}, "run_times": ["r²SCAN relaxation in VASP (132 atoms): 186 s on 32 vCPUs (AMD EPYC).", "single point in VASP (r²SCAN), 6 runs (130 to 132 atoms): 58 to 272 s each on 32 vCPUs (AMD EPYC).", "single points of a free atom or molecule in VASP, in several spin states (r²SCAN), 3 runs (2 atoms): 46 to 53 s each on 16 vCPUs (AMD EPYC, Intel Xeon).", "a leg of a r²SCAN trajectory in VASP, 6 runs (132 atoms): 580 to 4,551 s each on 32 vCPUs (AMD EPYC, Intel Xeon).", "single points in VASP (r²SCAN, r²SCAN+rVV10, PBEsol, RPBE), 2 runs (130 to 132 atoms): 106 to 137 s each on 32 vCPUs (AMD EPYC, Intel Xeon).", "single points of a free atom or molecule in VASP, in several spin states (r²SCAN, r²SCAN+rVV10, PBEsol, RPBE) (2 atoms): 94 s on 16 vCPUs (AMD EPYC).", "r²SCAN single point in VASP, with Bader's charges by critic2 (132 atoms): 99 s on 32 vCPUs (Intel Xeon).", "single points in VASP (r²SCAN, HSE06), 2 runs (130 to 132 atoms): 372 to 385 s each on 32 vCPUs (AMD EPYC).", "single points of a free atom or molecule in VASP, in several spin states (r²SCAN, HSE06) (2 atoms): 75 s on 16 vCPUs (AMD EPYC)."]}